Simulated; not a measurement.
{"formula": "La4As2O4S5", "space_group": "P1", "property": "Seebeck coefficient against doping and temperature", "of": {"carriers": "electrons"}, "method": {"name": "Boltzmann equation at a constant relaxation time, on HSE06's bands with spin–orbit coupling, as our own script fitted them to its levels and r²SCAN's", "program": "The DFT code and BoltzTraP2 26.3.1", "known_error": "In our only tests with gaps over 1 eV in r²SCAN, on three oxides and TiCoSb, whose gaps reach 2.2 eV, it fell short of all 14 measured coefficients, typically by a third. Our checks add no k-points between the lines that a note describes, so a value can occasionally be off by several times what they show, above all where many bands cross near an edge, as in a supercell."}, "notes": ["Each mass is that of one parabolic band with as many electrons and the same conductivity or Seebeck coefficient.", "While one sign of carrier conducts, the coefficient depends on how the relaxation time changes with energy, and not on its length. The second set of values has scattering in proportion to the density of states, which in doped crystals missed measurements by more, nearly always falling short, and sometimes had the wrong sign.", "The highest power factor is sought among the dopings of 10¹⁷ to 10²¹ per cm³ that give the coefficient the carriers' own sign, and leave the Fermi level within 0.5 eV of the gap.", "Doping only moves the Fermi level in the static crystal's bands, which is crude at 10²¹ per cm³. Phonon drag and polarons are left out, and whether the crystal can be so doped or so heated isn't calculated.", "The remaining notes are on the crystal's structure and ground state.", "The gap in r²SCAN is typically 20 to 30% too narrow, by our tests."], "caution": "Some of these results are doubtful; see the notes after them.", "values": {"net_doping_per_cm3": [1e+18, 1e+19, 1e+20, 1e+21], "seebeck_coefficient_microvolt_per_K": {"300 K": [-669, -471, -274, -89], "600 K": [-726, -528, -329, -129], "900 K": [-750, -552, -353, -151]}, "seebeck_coefficient_with_scattering_by_density_of_states_microvolt_per_K": {"300 K": [-639, -441, -248, -76], "600 K": [-708, -510, -312, -118], "900 K": [-742, -544, -346, -149]}, "seebeck_coefficient_by_axis_microvolt_per_K": {"best conducting": {"300 K": [-667, -469, -271, -76], "600 K": [-713, -515, -316, -112], "900 K": [-734, -536, -337, -132]}, "second": {"300 K": [-664, -469, -314, -181], "600 K": [-815, -616, -416, -200], "900 K": [-818, -619, -419, -207]}, "third": {"300 K": [-704, -504, -273, -63], "600 K": [-694, -496, -299, -116], "900 K": [-736, -538, -340, -149]}}, "conductivity_over_relaxation_time_1e18_per_ohm_m_s": {"300 K": [0.013, 0.13, 1.2, 11], "600 K": [0.011, 0.11, 1.1, 9.9], "900 K": [0.0094, 0.094, 0.93, 8.4]}, "conductivity_over_relaxation_time_by_axis_1e18_per_ohm_m_s": {"best conducting": {"300 K": [0.033, 0.33, 3.3, 29], "600 K": [0.027, 0.27, 2.7, 23], "900 K": [0.022, 0.22, 2.1, 18]}, "second": {"300 K": [0.0026, 0.026, 0.25, 4.3], "600 K": [0.0044, 0.044, 0.45, 5.8], "900 K": [0.0054, 0.055, 0.55, 6.1]}, "third": {"300 K": [0.0022, 0.022, 0.21, 1.2], "600 K": [0.0015, 0.015, 0.14, 1.1], "900 K": [0.0011, 0.011, 0.11, 0.94]}}, "fermi_level_above_the_conduction_band_bottom_eV": {"300 K": [-0.14, -0.08, -0.02, 0.08], "600 K": [-0.33, -0.21, -0.09, 0.06], "900 K": [-0.54, -0.36, -0.17, 0.03]}, "conductivity_mass_in_electron_masses": {"300 K": [2.2, 2.2, 2.3, 2.5], "600 K": [2.6, 2.6, 2.6, 2.8], "900 K": [3.0, 3.0, 3.0, 3.4]}, "seebeck_mass_in_electron_masses": {"300 K": [3.9, 3.9, 3.8, 3.1], "600 K": [3.0, 3.0, 3.0, 2.5], "900 K": [2.4, 2.4, 2.4, 2.1]}, "highest_power_factor_over_relaxation_time_1e10_W_per_m_K2_s": {"300 K": 12, "600 K": 19, "900 K": 21}, "doping_at_that_power_factor_per_cm3": {"300 K": 4e+20, "600 K": 5e+20, "900 K": 6e+20}, "seebeck_coefficient_at_that_power_factor_microvolt_per_K": {"300 K": -166, "600 K": -183, "900 K": -192}, "gap_of_these_bands_eV": 2.61}, "structure": {"cell": {"a": 4.19, "b": 8.306, "c": 9.572, "alpha": 100.17, "beta": 104.66, "gamma": 92.24}, "sites": [["La", "1a", 0, 0, 0], ["La", "1a", 0.0089, 0.4961, 0.9889], ["La", "1a", 0.3453, 0.1878, 0.7309], ["La", "1a", 0.3503, 0.6951, 0.7333], ["As", "1a", 0.6344, 0.9479, 0.3474], ["As", "1a", 0.9014, 0.3907, 0.369], ["O", "1a", 0.4285, 0.4695, 0.8575], ["O", "1a", 0.4327, 0.9724, 0.8719], ["O", "1a", 0.926, 0.2172, 0.8624], ["O", "1a", 0.9342, 0.7253, 0.8667], ["S", "1a", 0.086, 0.1383, 0.3808], ["S", "1a", 0.5248, 0.2996, 0.1539], ["S", "1a", 0.7236, 0.7532, 0.1745], ["S", "1a", 0.7192, 0.423, 0.5729], ["S", "1a", 0.781, 0.8895, 0.5735]], "relaxed_in": "r²SCAN", "starting_structure": "a calculated one from the Materials Project"}, "ground_state": {"method": "r²SCAN", "program": "dft", "energy_above_hull_meV_per_atom": 47, "magnetic_order": "none"}, "notes_on_the_results": {"notes": ["The bands are r²SCAN's, corrected by a fit to HSE06's own levels at 40 k-points. Near the edges the fit misses a point that is left out of it by about 4 meV, on average.", "The bands have a gap of 2.61 eV, against a gap of 2.03 eV in r²SCAN with spin–orbit coupling. HSE06 places f bands only roughly, so these results would be unreliable if the narrow f bands of La lay near a band edge, which this calculation doesn't tell.", "Within 0.3 eV of their bottom, the conduction bands have minima at the zone-boundary point k = (0, 0.5, 0) (one valley), at the zone-boundary point k = (0, 0, 0.5) (one valley, in one spin–orbit branch, 0.02 eV higher), at the zone-boundary point k = (0.5, 0, 0) (one valley, 0.07 eV higher) and at the zone-boundary point k = (0, 0, 0.5) (one valley, 0.26 eV higher). Here k is in the reciprocal axes of the conventional cell. Valleys with a barrier of under 15 meV between them count as one. Where the coupling parts the spins, a valley that is named for a point may lie beside it. Where two bands cross, the interpolation can make the crossing look like a valley.", "The sums count the calculated bands' states within 1.2 eV of the band edges, with BoltzTraP2's limit on the Fermi function's argument (fd._FD_XMAX) set to 60. For the second set, our script finds the mean squared velocity at each energy in bins of 0.005 meV, on up to eight randomly shifted k-meshes.", "BoltzTraP2 interpolated the bands from 836 k-points that symmetry leaves distinct, and misses further points near the edges by about 1 meV. The crystal's lattice planes lie up to 9.1 Å apart, so each k-point near a band edge was put on a line of 16 across the zone, at right angles to those planes. As a check, the sums were repeated with lines of half as many, and with a Fourier series that is smoother from one line to the next, each time with other random shifts. That changes the given tables of Seebeck coefficients and conductivities by 1% or less, with a coefficient's size taken as at least 86 μV/K and at most 500.", "The values without an axis are for grains of all orientations side by side. In so low a symmetry the axes are the conductivity's principal ones, which are found anew at each doping and temperature. It can conduct under 5% as well along the third as it does at best, so the coefficient there is of little use.", "The remaining notes are on the crystal's structure and ground state.", "The crystal's relaxation moved far from the starting structure."]}, "run_times": {"this_property": ["r²SCAN+SOC single point with band energies, 6 runs (15 atoms, 30 k-points): from 24 s (bands at 10 k-points) to 76 s (bands at 95 k-points) on 16 vCPUs (AMD EPYC), summing to 5.4 min.", "Gaussian-process model of a hybrid's correction to the bands, 3 runs: 2 to 3 s each on 4 vCPUs, summing to 7 s.", "HSE06+SOC single point with band energies, 2 runs (15 atoms, 16 k-points, light settings): 3.7 min (bands at 12 k-points) and 5.7 min (bands at 18 k-points) on 16 vCPUs (AMD EPYC).", "r²SCAN+SOC single point with band energies, 5 runs (15 atoms, 30 k-points): from 2.9 min to 5.2 min (both of those: bands at 104 k-points) on 16 vCPUs (Intel Xeon), summing to 18 min.", "BoltzTraP2, band interpolation and Boltzmann transport, 3 runs (15 atoms, 18 bands): from 20 s (420 irreducible k-points) to 23 s (836 irreducible k-points) on 4 vCPUs (AMD EPYC), summing to 65 s.", "BoltzTraP2, band interpolation and search for valleys (15 atoms, 18 bands, 324 irreducible k-points): 3 s on 4 vCPUs (AMD EPYC).", "Together these used 8.9 vCPU-hours."]}}